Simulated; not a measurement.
{"material": "amorphous SiO₂/largely crystalline HfO₂ with an oxide layer of Li", "family": "dipole layers between amorphous silica and largely crystalline hafnia", "design": {"dopant": "Li", "codopant": null, "share": 50}, "added_cations_1e14_per_cm2": {"Li": 7.26}, "method": "Learned potentials made this structure. NEP89 quenched the two films, and PET-MAD relaxed them, and then, with every mass set to 25 u, melted the middle of the stack at 5000 K, held it at 3200 K for 4.5 ps, cooled it to 1400 K in 9 ps and then to 100 K, and relaxed it. r²SCAN at 500 eV (PAW, Γ point, dipole correction) then relaxed it for up to 12 steps, towards 0.12 eV/Å. Atoms tagged 0 stayed where the potentials put them, and those tagged 2 moved as one body. The undoped stacks' and crystalline oxides' values were calculated beforehand in the DFT code, with the same PAW files. A threshold shift is the vacuum step of a blank, which is the same stack with a layer of HfO₂, less this stack's.", "check_against_measurements": "This method missed its check: for six elements, differences between mean shifts were 0.32 V off, where 0.25 was allowed and predicting no change gives 0.44. That supports a large change's direction, and not its size. The other quantities are unchecked. No measured shift was compared for Li.", "limits": "There is no silicon channel, gate metal or fixed charge, and the layer was put at the interface by hand. The potentials have no explicit long-range electrostatics. PET-MAD's energies favour large dipoles more than r²SCAN's do, so it probably exaggerates differences between layers. The slab's free faces can set its gap. The melt's height is fixed by an assumed volume for each oxide, which the added thickness mostly repeats.", "note": "This is one small glass. Its step scatters from glass to glass by 0.6 to 1.2 V, depending on the layer, so only the mean of many is a prediction. A state's shares are as the DFT code divides it among the atoms, and another division would give other shares.", "zero_of_the_shifts": "The blank only adds HfO₂ to HfO₂, which should shift nothing, yet its vacuum step lies 0.26 ± 0.05 V from that of the stack with no layer, for an unknown cause. So the zero of these shifts is unsure by about that much, and those from the blank were mostly more negative than the measured ones.", "threshold_shift_of_all_cells_V": {"mean": -0.852, "standard_error": 0.079, "cells": 126, "mean_from_the_stack_with_no_layer": -0.586}, "r2SCAN": {"vacuum_step_hafnia_less_silica_eV": -0.621, "slab_gap_eV": 4.531, "highest_filled_state_shares": {"O": 0.95, "Si": 0.0, "Hf": 0.05, "Li": 0.0}, "lowest_empty_state_shares": {"O": 0.59, "Si": 0.22, "Hf": 0.15, "Li": 0.04}, "threshold_shift_V": -0.762, "largest_force_left_eV_per_angstrom": 0.105, "dopants": {"Li": {"effective_coordination_number": 3.26, "oxygen_bond_angstrom": 2.006, "share_of_its_oxygens_on_Si": 0.58, "share_of_its_oxygens_on_Hf": 0.62}}, "Si_O_Si_bridges": 42, "oxygens_on_one_Si": 12, "O_O_bonds": 0}, "structure_from_the_learned_potentials": {"cell_angstrom": [10.5, 10.5, 28.0], "elements": "O O O O O O O O Si O Si O O O Si O Si O O Si O Si O O Si Si Si O O O Si O O O Si O Si O O O Si O O O O O O O O Si Si Si Si O Si O O O O Si O O Si O Si O Si O O O Si Si Hf O O Hf Hf O O O O Hf O O O O O Hf O Hf O O O O Hf O O Hf O Hf O Hf O O O O O O Hf O O O O Hf Hf Hf O Hf O O Hf O O O Hf O Hf O O O Hf Hf O O Hf O Hf O O O Hf O Hf O Li O Li O Li Li Li Li O O Li Li", "tags": "001010101101101100101000000111100101010101101000101000101111001110101011212122221212212111121121211212122211222212112122112122122122112111121211111111111111", "positions_angstrom": [[5.346, 7.885, 5.79], [6.791, 5.822, 6.19], [6.974, 2.212, 10.331], [0.037, 2.566, 7.006], [5.503, 4.059, 11.844], [3.437, 4.273, 8.424], [6.972, 4.701, 9.854], [1.665, 0.792, 6.037], [3.255, 9.188, 11.179], [9.605, 1.299, 10.008], [1.586, 2.216, 6.8], [3.742, 5.375, 13.514], [7.156, 8.795, 12.762], [2.336, 8.826, 7.536], [8.035, 1.042, 9.761], [1.67, 3.341, 10.274], [7.77, 0.373, 6.638], [4.191, 5.452, 6.166], [6.738, 5.999, 16.583], [1.474, 7.513, 8.012], [2.935, 2.839, 14.006], [8.383, 5.905, 6.46], [7.542, 0.557, 8.234], [5.347, 9.317, 7.986], [9.937, 8.491, 6.25], [5.214, 8.133, 9.101], [2.143, 9.734, 6.175], [10.342, 3.483, 12.315], [4.71, 9.247, 12.032], [3.805, 8.399, 9.837], [7.831, 10.26, 12.444], [5.153, 6.782, 8.185], [8.458, 3.424, 8.325], [3.478, 0.22, 14.015], [2.932, 2.97, 9.24], [2.376, 10.441, 10.871], [5.375, 6.476, 6.588], [7.122, 0.89, 13.355], [8.534, 5.994, 8.085], [2.425, 7.915, 11.898], [9.028, 3.075, 6.827], [9.828, 2.974, 15.017], [9.814, 4.799, 10.135], [8.937, 9.77, 6.339], [3.69, 5.771, 10.899], [9.098, 7.178, 5.713], [3.725, 9.862, 5.734], [1.899, 6.135, 7.233], [7.62, 10.38, 10.845], [8.52, 4.809, 9.195], [5.974, 8.172, 11.858], [2.922, 4.879, 6.994], [5.168, 9.394, 6.357], [10.449, 7.977, 7.704], [9.765, 4.029, 13.784], [0.84, 8.941, 5.471], [6.323, 8.047, 10.262], [9.462, 10.158, 12.703], [8.154, 4.347, 13.762], [0.06, 10.192, 13.917], [6.382, 10.398, 5.924], [2.355, 1.893, 8.186], [2.296, 6.617, 10.935], [4.453, 2.752, 9.91], [5.947, 3.448, 10.349], [8.192, 1.866, 6.13], [2.362, 1.399, 14.275], [2.261, 3.598, 6.202], [1.587, 7.061, 9.552], [8.988, 4.465, 5.975], [0.544, 4.267, 11.054], [4.65, 5.449, 12.2], [3.967, 2.346, 22.104], [3.929, 9.712, 17.007], [2.678, 4.1, 22.474], [2.845, 9.323, 15.344], [1.301, 4.098, 21.004], [0.179, 9.349, 20.708], [7.959, 5.842, 20.514], [7.953, 9.344, 20.513], [1.134, 6.031, 16.892], [3.964, 9.346, 22.105], [1.042, 8.933, 14.178], [5.432, 5.848, 20.706], [5.118, 7.597, 22.525], [1.965, 0.994, 15.827], [2.705, 9.347, 20.522], [0.338, 4.25, 16.383], [0.983, 0.995, 13.434], [7.874, 6.018, 18.351], [1.73, 4.181, 18.927], [7.923, 7.595, 22.466], [6.579, 0.52, 18.896], [4.015, 5.614, 16.762], [1.3, 7.6, 21.006], [4.128, 7.876, 15.165], [2.672, 0.597, 22.476], [2.691, 9.189, 18.456], [1.485, 7.584, 18.945], [3.969, 5.846, 22.102], [6.724, 4.146, 18.87], [6.552, 4.098, 20.999], [0.269, 2.421, 17.539], [10.364, 7.599, 22.529], [5.12, 4.097, 22.527], [2.675, 7.6, 22.478], [9.714, 0.065, 15.262], [8.984, 4.769, 17.117], [9.212, 9.346, 22.097], [2.709, 5.85, 20.521], [0.182, 2.349, 20.708], [5.428, 9.349, 20.709], [2.286, 3.63, 16.436], [9.214, 2.348, 22.098], [7.45, 4.266, 15.696], [0.234, 0.448, 16.965], [5.115, 0.598, 22.529], [2.367, 2.456, 18.154], [7.922, 0.6, 22.462], [10.362, 0.598, 22.526], [5.245, 7.583, 16.804], [3.941, 7.555, 18.381], [7.925, 4.1, 22.475], [6.679, 8.992, 16.683], [6.545, 0.599, 20.997], [7.956, 2.356, 20.514], [7.758, 9.265, 18.293], [0.184, 5.85, 20.713], [10.366, 4.096, 22.528], [9.215, 0.164, 18.146], [1.299, 0.598, 21.004], [9.214, 5.846, 22.1], [7.291, 2.444, 16.565], [1.221, 5.612, 11.66], [6.548, 7.598, 20.996], [1.693, 0.571, 18.762], [2.602, 5.95, 18.229], [6.573, 7.538, 18.879], [1.331, 9.164, 16.893], [2.707, 2.345, 20.522], [3.814, 4.306, 15.179], [5.429, 2.349, 20.709], [6.18, 2.331, 18.194], [5.678, 3.772, 14.918], [0.245, 7.59, 17.477], [5.679, 6.683, 12.386], [10.28, 1.471, 11.844], [9.006, 7.632, 18.075], [6.559, 2.984, 13.222], [1.061, 6.866, 13.717], [5.223, 0.136, 13.346], [7.968, 1.046, 15.19], [4.299, 2.42, 17.772], [0.182, 5.216, 14.416], [0.943, 0.541, 9.797], [9.374, 2.029, 18.998]]}, "structure_after_r2SCAN": {"cell_angstrom": [10.5, 10.5, 28.0], "elements": "O O O O O O O O Si O Si O O O Si O Si O O Si O Si O O Si Si Si O O O Si O O O Si O Si O O O Si O O O O O O O O Si Si Si Si O Si O O O O Si O O Si O Si O Si O O O Si Si Hf O O Hf Hf O O O O Hf O O O O O Hf O Hf O O O O Hf O O Hf O Hf O Hf O O O O O O Hf O O O O Hf Hf Hf O Hf O O Hf O O O Hf O Hf O O O Hf Hf O O Hf O Hf O O O Hf O Hf O Li O Li O Li Li Li Li O O Li Li", "tags": "001010101101101100101000000111100101010101101000101000101111001110101011212122221212212111121121211212122211222212112122112122122122112111121211111111111111", "positions_angstrom": [[5.346, 7.885, 5.79], [6.791, 5.822, 6.19], [6.99, 2.172, 10.344], [0.037, 2.566, 7.006], [5.492, 3.995, 11.806], [3.437, 4.273, 8.424], [6.971, 4.673, 9.84], [1.665, 0.792, 6.037], [3.273, 9.16, 11.17], [9.612, 1.232, 10.007], [1.586, 2.216, 6.8], [3.696, 5.12, 13.482], [7.174, 8.648, 12.707], [2.336, 8.826, 7.536], [8.04, 0.996, 9.764], [1.676, 3.342, 10.265], [7.77, 0.373, 6.638], [4.191, 5.452, 6.166], [6.717, 5.602, 16.511], [1.474, 7.513, 8.012], [2.988, 2.473, 13.935], [8.383, 5.905, 6.46], [7.542, 0.557, 8.234], [5.347, 9.317, 7.986], [9.937, 8.491, 6.25], [5.214, 8.133, 9.101], [2.143, 9.734, 6.175], [10.342, 3.347, 12.254], [4.743, 9.187, 11.993], [3.802, 8.387, 9.812], [7.838, 10.114, 12.386], [5.153, 6.782, 8.185], [8.458, 3.424, 8.325], [3.46, -0.137, 13.978], [2.932, 2.97, 9.24], [2.408, 10.426, 10.863], [5.375, 6.476, 6.588], [7.147, 0.735, 13.319], [8.534, 5.994, 8.085], [2.449, 7.89, 11.876], [9.028, 3.075, 6.827], [9.703, 2.69, 14.903], [9.812, 4.782, 10.134], [8.937, 9.77, 6.339], [3.63, 5.704, 10.895], [9.098, 7.178, 5.713], [3.725, 9.862, 5.734], [1.899, 6.135, 7.233], [7.609, 10.302, 10.8], [8.52, 4.809, 9.195], [5.954, 8.064, 11.835], [2.922, 4.879, 6.994], [5.168, 9.394, 6.357], [10.449, 7.977, 7.704], [9.693, 3.808, 13.721], [0.84, 8.941, 5.471], [6.324, 7.959, 10.248], [9.465, 9.97, 12.61], [8.093, 4.13, 13.663], [0.04, 9.921, 13.844], [6.382, 10.398, 5.924], [2.355, 1.893, 8.186], [2.26, 6.587, 10.945], [4.469, 2.721, 9.862], [5.956, 3.409, 10.323], [8.192, 1.866, 6.13], [2.372, 1.059, 14.255], [2.261, 3.598, 6.202], [1.567, 7.046, 9.554], [8.988, 4.465, 5.975], [0.531, 4.225, 11.052], [4.595, 5.342, 12.181], [3.962, 1.917, 22.018], [3.899, 9.328, 16.931], [2.673, 3.67, 22.388], [2.824, 8.938, 15.277], [1.296, 3.669, 20.918], [0.174, 8.919, 20.621], [7.954, 5.412, 20.427], [7.948, 8.914, 20.427], [1.119, 5.625, 16.836], [3.959, 8.917, 22.018], [0.975, 8.629, 14.092], [5.427, 5.418, 20.62], [5.113, 7.167, 22.439], [1.964, 0.639, 15.803], [2.7, 8.917, 20.435], [0.298, 3.867, 16.328], [0.984, 0.721, 13.411], [7.846, 5.605, 18.28], [1.712, 3.748, 18.829], [7.918, 7.166, 22.379], [6.564, 0.102, 18.803], [4.02, 5.197, 16.719], [1.296, 7.17, 20.92], [4.066, 7.464, 15.113], [2.668, 0.167, 22.389], [2.663, 8.772, 18.374], [1.464, 7.167, 18.864], [3.964, 5.417, 22.016], [6.697, 3.728, 18.789], [6.548, 3.669, 20.913], [0.229, 2.01, 17.435], [10.359, 7.17, 22.443], [5.115, 3.668, 22.44], [2.67, 7.17, 22.391], [9.694, -0.231, 15.191], [8.95, 4.359, 17.072], [9.207, 8.917, 22.01], [2.704, 5.421, 20.434], [0.177, 1.92, 20.622], [5.423, 8.919, 20.623], [2.251, 3.254, 16.328], [9.209, 1.918, 22.011], [7.43, 3.9, 15.623], [0.21, 0.029, 16.915], [5.11, 0.168, 22.442], [2.354, 2.038, 18.019], [7.917, 0.17, 22.376], [10.357, 0.168, 22.44], [5.22, 7.168, 16.738], [3.91, 7.15, 18.3], [7.92, 3.671, 22.388], [6.662, 8.569, 16.587], [6.54, 0.169, 20.91], [7.951, 1.926, 20.427], [7.725, 8.842, 18.202], [0.18, 5.42, 20.627], [10.362, 3.667, 22.442], [9.2, -0.265, 18.087], [1.294, 0.169, 20.918], [9.209, 5.416, 22.013], [7.246, 2.069, 16.485], [1.172, 5.588, 11.679], [6.543, 7.169, 20.91], [1.669, 0.157, 18.671], [2.588, 5.531, 18.166], [6.536, 7.127, 18.791], [1.308, 8.745, 16.799], [2.702, 1.915, 20.436], [3.797, 3.97, 15.092], [5.424, 1.919, 20.622], [6.153, 1.919, 18.115], [5.661, 3.449, 14.822], [0.226, 7.176, 17.398], [5.595, 6.6, 12.389], [10.314, 1.324, 11.846], [8.975, 7.214, 17.996], [6.556, 2.792, 13.11], [0.82, 6.615, 13.734], [5.25, -0.014, 13.405], [8.028, 0.838, 15.118], [4.284, 2.005, 17.648], [0.119, 4.943, 14.408], [0.947, 0.454, 9.795], [9.368, 1.604, 18.926]]}, "run_times": ["melt and quench of 2 cells with the learned potential PET-MAD, 64 runs (156 atoms): 1,979 to 5,468 s each on 4 vCPUs (AMD EPYC, Intel Xeon).", "r²SCAN relaxation, 126 runs (156 atoms): 79 to 797 s each on 16 vCPUs (AMD EPYC, Intel Xeon).", "HSE06 single point, 4 runs (156 atoms): 360 to 636 s each on 16 vCPUs (AMD EPYC, Intel Xeon)."]}